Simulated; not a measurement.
{"formula": "SrCaMn(PO4)2", "space_group": "P-1", "property": "band gap", "method": {"name": "HSE06, without phonons or spin–orbit coupling", "program": "dft", "known_error": "We have no test on such salts of divalent manganese, and in our tests on ten ionic halides without moments, to which it gave 4 to 6 eV, HSE06 was 1.1 to 2.6 eV narrower than the measured band gap."}, "notes": ["Whether the gap is direct is judged in the zone of the magnetic cell, which is twice as large as the crystal's primitive cell and folds its bands.", "Excitations within a partly filled d shell can absorb light far below this gap.", "The remaining notes are on the crystal's structure and ground state.", "r²SCAN+U can choose the wrong magnetic order, or give one to a crystal that really has none."], "structure": {"cell": {"a": 5.67, "b": 6.88, "c": 9.527, "alpha": 108.96, "beta": 101.29, "gamma": 98.74}, "sites": [["Sr", "2i", 0.2342, 0.1936, 0.4392], ["Ca", "2i", 0.4863, 0.5765, 0.8349], ["Mn", "2i", 0.1326, 0.8369, 0.0598], ["P", "2i", 0.1192, 0.5881, 0.2851], ["P", "2i", 0.3356, 0.0344, 0.7984], ["O", "2i", 0.0838, 0.427, 0.1194], ["O", "2i", 0.1096, 0.4545, 0.6574], ["O", "2i", 0.1222, 0.9639, 0.8654], ["O", "2i", 0.1682, 0.8094, 0.2779], ["O", "2i", 0.2358, 0.0049, 0.6312], ["O", "2i", 0.3517, 0.5542, 0.3815], ["O", "2i", 0.4653, 0.096, 0.1857], ["O", "2i", 0.4694, 0.2679, 0.9025]], "relaxed_in": "r²SCAN+U (U = 1.7 eV on Mn)", "starting_structure": "a calculated one from the Materials Project"}, "values": {"band_gap_eV": 5.53, "gap_type": "direct", "least_direct_gap_eV": 5.53, "sizes_of_the_largest_moments_within_atomic_spheres_μB": {"Mn": 4.16}}, "ground_state": {"method": "r²SCAN+U", "program": "dft", "energy_above_hull_meV_per_atom": 16, "band_gap_eV": 4.51, "magnetic_order": "antiferromagnetic"}, "run_times": {"this_property": ["HSE06 single point with band energies (52 atoms, 12 k-points, bands at 6 k-points, spin-polarised): 95 s on 32 vCPUs (AMD EPYC)."]}}